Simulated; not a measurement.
{"formula": "PdCu6Au12", "space_group": "R-3", "property": "plasma frequency and Fermi velocity", "method": {"name": "r²SCAN", "program": "The DFT code and BoltzTraP2 26.3.1", "known_error": "In our tests on 28 metals, its plasma frequencies missed the measured ones by 13% in the median and were mostly too high, most of all in the magnets Fe and FeSn, at 1.7 and 2.6 times the measured."}, "notes": ["BoltzTraP2 interpolated the bands from 8143 irreducible k-points. The sums over the Fermi surface are at 300 K, without spin–orbit coupling. The plasma frequency is Drude's, unscreened. All electrons are taken to have one mean free path λ, which isn't calculated. Correlations that make electrons heavier are left out."], "structure": {"cell": {"a": 12.22, "c": 6.884}, "sites": [["Pd", "3a", 0, 0, 0], ["Cu", "18f", 0.0324, 0.2814, 0.3306], ["Au", "18f", 0.0066, 0.1406, 0.6622], ["Au", "18f", 0.0645, 0.5587, 0.6721]], "relaxed_in": "r²SCAN", "starting_structure": "a calculated one from the Alexandria database"}, "values": {"plasma_frequency_eV": 6.7, "rms_fermi_velocity_1e5_m_per_s": 9.62, "resistivity_times_mean_free_path_1e-16_ohm_m2": 10.9, "lowest_plasma_frequency_eV": 6.66, "highest_plasma_frequency_eV": 6.78, "resistivity_times_mean_free_path_along_best_axis_1e-16_ohm_m2": 10.7, "resistivity_times_mean_free_path_along_worst_axis_1e-16_ohm_m2": 11.0}, "ground_state": {"method": "r²SCAN", "program": "dft", "energy_above_hull_meV_per_atom": 24, "magnetic_order": "none"}, "notes_on_the_results": {"notes": ["The plasma frequency is 6.66 eV in the ab plane and 6.78 along c, with a root mean square of 6.70. On their own k-mesh, these sums have 0.29 states per eV and atom at the Fermi level.", "The resistivity times λ is 11.0 × 10⁻¹⁶ Ω m² in the ab plane and 10.7 along c, with a harmonic mean of 10.9."]}, "run_times": {"this_property": ["r²SCAN single point with band energies, 32 runs (19 atoms, 175 k-points): from 20 s (bands at 50 k-points) to 2.2 min (bands at 509 k-points) on 16 vCPUs, summing to 43 min.", "BoltzTraP2, band interpolation and Boltzmann transport, 5 runs (19 atoms, 9 bands): from 8 s (50 irreducible k-points) to 53 s (2,754 irreducible k-points) on 4 vCPUs (Intel Xeon), summing to 2.1 min.", "BoltzTraP2, band interpolation and Boltzmann transport (19 atoms, 9 bands, 8,143 irreducible k-points): 3.4 min on 32 vCPUs (Intel Xeon).", "Together these used 13 vCPU-hours."]}}